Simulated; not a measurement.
{"formula": "KNdPdO3", "space_group": "C2/m", "property": "Seebeck coefficient against doping and temperature", "of": {"carriers": "holes"}, "method": {"name": "Boltzmann equation at a constant relaxation time, on r²SCAN's bands with spin–orbit coupling", "program": "VASP 6.6.1 and BoltzTraP2 26.3.1", "known_error": "In our tests on 18 doped crystals with gaps under 1 eV in r²SCAN, it missed 76 measured coefficients by 24 μV/K in the median, and nine in ten by under 100."}, "notes": ["The bands are VASP's, with its own PAW files, since our DFT code can't give spin–orbit coupling with the PAW files that we made to hold 4f in the core. So their gap without the coupling can differ from the ground state's.", "BoltzTraP2 interpolated the bands from 642 k-points that symmetry leaves distinct, and misses further points near the edges by about 1 meV.", "Each mass is that of one parabolic band with as many holes and the same conductivity or Seebeck coefficient. Those are of the holes alone, and count the undoped crystal's own among them.", "While one sign of carrier conducts, the coefficient depends on how the relaxation time changes with energy, and not on its length. The second set of values has scattering in proportion to the density of states, which in doped crystals missed measurements by more, nearly always falling short, and sometimes had the wrong sign.", "Doping only moves the Fermi level in the static crystal's bands, which is crude at 10²¹ per cm³. Phonon drag and polarons are left out, and whether the crystal can be so doped or so heated isn't calculated.", "The remaining notes are on the crystal's structure and ground state.", "Nd is calculated as trivalent, with its 4f electrons held in the core, so their moment and levels are left out. Its PAW file is pslibrary's, regenerated with an added f projector that was set by agreement with VASP."], "caution": "Some of these results are doubtful; see the notes after them.", "structure": {"cell": {"a": 13.262, "b": 3.95, "c": 7.407, "beta": 105.07}, "sites": [["K", "4i", 0.1428, 0, 0.0648], ["Nd", "4i", 0.1495, 0, 0.5794], ["Pd", "4i", 0.4937, 0, 0.7268], ["O", "4i", 0.0063, 0, 0.3051], ["O", "4i", 0.3322, 0, 0.6346], ["O", "4i", 0.348, 0, 0.2188]], "relaxed_in": "r²SCAN", "starting_structure": "a measured one from the Crystallography Open Database"}, "values": {"net_doping_per_cm3": [1e+18, 1e+19, 1e+20, 1e+21], "seebeck_coefficient_microvolt_per_K": {"300 K": [769, 571, 372, 170], "600 K": [597, 601, 405, 201], "900 K": [-360, 77, 414, 224]}, "seebeck_coefficient_with_scattering_by_density_of_states_microvolt_per_K": {"300 K": [782, 584, 387, 196], "600 K": [179, 612, 423, 219], "900 K": [-519, -326, 386, 226]}, "seebeck_coefficient_by_axis_microvolt_per_K": {"best conducting": {"300 K": [772, 574, 375, 171], "600 K": [596, 602, 406, 202], "900 K": [-362, 74, 413, 223]}, "second": {"300 K": [694, 495, 296, 95], "600 K": [713, 553, 355, 161], "900 K": [-360, 446, 426, 242]}, "third": {"300 K": [728, 530, 332, 136], "600 K": [171, 584, 396, 202], "900 K": [98, -192, 441, 290]}}, "conductivity_over_relaxation_time_1e18_per_ohm_m_s": {"300 K": [0.0096, 0.096, 0.96, 9.7], "600 K": [0.011, 0.092, 0.92, 9.1], "900 K": [0.21, 0.16, 0.85, 8.2]}, "conductivity_over_relaxation_time_by_axis_1e18_per_ohm_m_s": {"best conducting": {"300 K": [0.028, 0.28, 2.8, 28], "600 K": [0.031, 0.27, 2.7, 27], "900 K": [0.62, 0.49, 2.5, 24]}, "second": {"300 K": [0.001, 0.01, 0.097, 0.69], "600 K": [0.00059, 0.0056, 0.055, 0.46], "900 K": [0.0053, 0.0059, 0.045, 0.41]}, "third": {"300 K": [8.6e-05, 0.00086, 0.0084, 0.072], "600 K": [0.0001, 0.00065, 0.0064, 0.06], "900 K": [0.0029, 0.0024, 0.0067, 0.064]}}, "undoped_seebeck_coefficient_microvolt_per_K": {"600 K": -552, "900 K": -394}, "undoped_seebeck_coefficient_with_scattering_by_density_of_states_microvolt_per_K": {"600 K": -750, "900 K": -524}, "undoped_seebeck_coefficient_by_axis_microvolt_per_K": {"best conducting": {"600 K": -555, "900 K": -396}, "second": {"600 K": -617, "900 K": -409}, "third": {"600 K": 122, "900 K": 74}}, "undoped_conductivity_over_relaxation_time_1e18_per_ohm_m_s": {"600 K": 0.0092, "900 K": 0.23}, "undoped_conductivity_over_relaxation_time_by_axis_1e18_per_ohm_m_s": {"best conducting": {"600 K": 0.027, "900 K": 0.67}, "second": {"600 K": 0.00029, "900 K": 0.0058}, "third": {"600 K": 0.00013, "900 K": 0.0029}}, "undoped_carriers_of_each_sign_per_cm3": {"600 K": 1.6e+17, "900 K": 4.1e+18}, "fermi_level_below_the_valence_band_top_eV": {"300 K": [-0.17, -0.11, -0.05, 0.02], "600 K": [-0.39, -0.27, -0.15, -0.01], "900 K": [-0.49, -0.42, -0.25, -0.06]}, "conductivity_mass_in_electron_masses": {"300 K": [2.9, 2.9, 2.9, 2.9], "600 K": [3.1, 3.1, 3.1, 3.1], "900 K": [3.3, 3.3, 3.3, 3.4]}, "seebeck_mass_in_electron_masses": {"300 K": [8.5, 8.4, 8.4, 7.3], "600 K": [5.5, 5.4, 5.4, 4.9], "900 K": [4.3, 4.3, 4.2, 3.9]}, "highest_power_factor_over_relaxation_time_1e10_W_per_m_K2_s": {"300 K": 28, "600 K": 37, "900 K": 41}, "doping_at_that_power_factor_per_cm3": {"300 K": 9e+20, "600 K": 1e+21, "900 K": 1e+21}, "seebeck_coefficient_at_that_power_factor_microvolt_per_K": {"300 K": 184, "600 K": 201, "900 K": 224}, "gap_of_these_bands_eV": 0.87}, "ground_state": {"method": "r²SCAN", "program": "our DFT code", "energy_above_hull_meV_per_atom": 0, "magnetic_order_without_4f_moments": "none"}, "notes_on_the_results": {"notes": ["The undoped crystal's own electrons and holes change the coefficient by 10 μV/K or more up to 10¹⁸ per cm³ at 600 K and up to 10²⁰ at 900 K, and the second set's often at heavier doping and lower temperature too. Those values, of which some even have their sign reversed, hang on the gap, and on giving electrons and holes the same relaxation time. r²SCAN usually makes a gap too narrow. In our DFT code and without spin–orbit coupling, HSE06 gives these bands a gap of 2.35 eV.", "The bands have a gap of 0.87 eV, against a gap of 0.87 eV without spin–orbit coupling. The 4f electrons of Nd are held in the core. That leaves out their moments, which would scatter the carriers, and their levels, which may lie in the gap and trap them.", "Within 0.3 eV of their top, the valence bands have maxima at the zone-boundary point k = (0.5, 0.5, 0) (one valley), at the zone-boundary point k = (0.5, 0.5, 0) (one valley, 0.02 eV lower) and at the zone-boundary point k = (0.5, 0.5, −0.5) (one valley, 0.29 eV lower). Here k is in the reciprocal axes of the conventional cell. Valleys with a barrier of under 15 meV between them count as one.", "The undoped values hang on the gap, and the coefficient above all on the assumption that electrons and holes have the same relaxation time. At 300 K the gap is too wide for the sums to give them.", "The values without an axis are for grains of all orientations side by side. In so low a symmetry the axes are the conductivity's principal ones, which are found anew at each doping and temperature. It can conduct under 5% as well along the second and along the third as it does at best, so the coefficient there is of little use, and a few carriers of the other sign can set it.", "The highest power factor is sought among the dopings of 10¹⁷ to 10²¹ per cm³ that give the coefficient the carriers' own sign, and leave the Fermi level within 0.5 eV of the gap. At 600 and 900 K it is still rising at one of those limits.", "The remaining notes are on the crystal's structure and ground state.", "In our tests on compounds of Rh, Ir, Pd, Pt or Au with oxygen or a halogen, so narrow a gap in r²SCAN was typically 45 to 65% narrower than HSE06's, which may itself be too wide."]}, "run_times": {"this_property": ["VASP, r²SCAN single point (12 atoms, 30 k-points, light settings): 71 s on 4 vCPUs (Intel Xeon).", "VASP, r²SCAN single point (12 atoms, 120 k-points): 1.8 min on 16 vCPUs (Intel Xeon).", "VASP, r²SCAN single point with band energies (12 atoms, 120 k-points, bands at 202 k-points): 6.7 min on 16 vCPUs (Intel Xeon).", "VASP, r²SCAN+SOC single point with band energies, 4 runs (12 atoms, 120 k-points): from 21 min (bands at 79 k-points) to 75 min (bands at 283 k-points) on 16 vCPUs, summing to 2.7 h.", "BoltzTraP2, band interpolation and Boltzmann transport (12 atoms, 9 bands, 642 irreducible k-points): 26 s on 4 vCPUs (AMD EPYC).", "BoltzTraP2, band interpolation and search for valleys (12 atoms, 9 bands, 642 irreducible k-points): 22 s on 4 vCPUs (AMD EPYC).", "Together these used 46 vCPU-hours."]}}